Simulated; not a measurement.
{"fragment": "Ni(tmeda)(CH3)Cl", "formula": "NiC7H19N2Cl", "abbreviations": {"tmeda": "tetramethylethylenediamine, C6H16N2"}, "face": "NiAl(100)", "about": "Part of a network of reactions for the thermal atomic layer deposition of NiAl on itself. The slab was cut from the crystal at rev-vdW-DF2's lattice (a = 2.881 Å), and is 8.6 Å thick, with its lowest 57% of atoms held and Al outermost. In rev-vdW-DF2 its surface energy is 26% above that of the lowest face that was tried, (110), at chemical potentials midway between those of the film's equilibria with its two neighbouring solids. In rev-vdW-DF2's tests of this slab with Cl, CO and an adatom, a finer k-mesh than the energies' moved an energy of adsorption by up to 0.02 eV (1.4%), a wider cell (where the site was the same) by 0.007 eV (0.4%), and more held layers by 0.03 eV (1.9%), where the percentages are of those energies' mean size.", "method": "Plane-wave PAW DFT. rev-vdW-DF2 made the structures and vibrations, from starts that learned potentials proposed, and r²SCAN+rVV10, optB88-vdW and RPBE are single points on those structures. optB88-vdW is close kin to rev-vdW-DF2, so their agreement shows little, and RPBE has no dispersion, so it binds large fragments too weakly. A star marks what is adsorbed. Each fragment is alone in its cell on a clean face, where a film that grows is crowded and rough. Energies are electronic, with no zero-point energy unless they say so. The slab is Al72Ni54, with its lowest 72 atoms held, in a cell of 1.49 nm² by 27.5 Å, with a dipole correction. Its k-mesh is 2×2 shifted for structures and 3×3 shifted for energies, which are extrapolated from a Gaussian smearing of 0.2 eV. Each energy had a search for lower electronic states. rev-vdW-DF2's also tested for a magnet, and the other methods have spin only where it found one. Free molecules and solids were relaxed in rev-vdW-DF2 too, in cells and meshes of their own, and each method has one cutoff for them and the slab. Atoms count as bonded within 1.22 times the sum of their covalent radii plus 0.1 Å, and hollows of different stacking aren't told apart. Wavenumbers are with the slab held still, so by the reduced mass the stretch of a bond to one of its atoms is too low, by up to about half where that atom is much the lighter.", "search": "The learned potential PET-MAD relaxed 112 starts, which were made by docking it at random sites. It then tried 96 changes to the lowest. Another learned potential relaxed 144 more starts. DFT relaxed 5 of the proposed structures.", "known_errors": ["Against 9 binding energies of H, O and small molecules on Ru, Rh and Ir, derived from measurements, the mean absolute error was 0.33 eV (29% of the mean size) in rev-vdW-DF2, 0.49 (43%) in r²SCAN+rVV10, 0.33 (29%) in optB88-vdW and 0.29 (25%) in RPBE. In rev-vdW-DF2, all of them were too strong. RPBE's error is mostly that of NH₃ and two alkanes, which it binds too weakly or not at all. In rev-vdW-DF2, 7 differences between them of over 0.2 eV (0.61 on average) were 25% off, and 100% had the right sign. So rev-vdW-DF2 missed our pass mark (0.2 eV and 25%, with differences under 50% off and 85% right in sign). Trends between faces are barely tested. No measured case had a halogen, a precursor or a large ligand, or was on Mo or a compound.", "In all 26 whole reactions that were checked against tabulated enthalpies (of metal halides, carbonyls and RuO₄), all four methods put the way from the gaseous precursor to the film too far uphill, by a mean 1.6 to 1.9 eV a molecule (47% to 57% of the mean size). Their spread doesn't show this error, and how it's shared among the steps is unknown.", "A random 75 early fragments were searched again, about three times as hard and from another seed. In rev-vdW-DF2 that found a state over 0.1 eV lower (3% of a mean formation energy) in 6 of them, by at most 0.8 eV. The larger ones among them had had about 50 to 65 starts on PET-MAD, where later ones have 112."], "first_starts_that_became_something_else_on_PET-MAD": {"Ni(tmeda)* + CH3* + Cl*": 22, "Ni(tmeda)Cl* + CH3*": 16, "Ni(CH3)Cl* + tmeda*": 16, "Ni(tmeda)(CH3)* + Cl*": 14}, "formation_energy_eV": {"reaction": "Ni(solid) + 7 CH4(g) + 2 NH3(g) + HCl(g) → Ni(tmeda)(CH3)Cl* + 8 H2(g)", "rev-vdW-DF2": 2.72, "r²SCAN+rVV10": 3.22, "optB88-vdW": 2.4, "RPBE": 5.92, "range": "3.52 eV, 99% of their mean size (0.82 eV without RPBE)", "signs": "agree"}, "in_rev-vdW-DF2": {"bonded": "Ni to 4 Al; C to 1 Al; Cl to 1 Al", "bonds_to_the_slab_Å": {"Ni1–Al(s)": [2.39, 2.39, 2.56, 2.65], "C2–Al(s)": [2.04], "Cl30–Al(s)": [2.24]}, "own_bonds_Å": {"Ni1–N10": 2.3, "C6–N10": 1.48, "N10–C11": 1.48, "N10–C15": 1.5, "C15–C18": 1.53, "C18–N21": 1.46, "N21–C22": 1.46, "N21–C26": 1.45, "Ni1–Cl30": 2.52}, "bader_charge_e": -2.18, "bader_charges_e": {"Ni1": -0.69, "C2": -0.71, "C6": 0.29, "N10": -0.91, "C11": 0.3, "C15": 0.28, "C18": 0.35, "N21": -0.96, "C22": 0.34, "C26": 0.32, "Cl30": -0.79}, "work_function_eV": {"clean": 4.24, "with_it": 3.47}, "largest_move_of_a_slab_atom_Å": 0.21, "poses_and_their_eV_above_it_on_the_structures_mesh": [["Ni to 4 Al; C to 1 Al; Cl to 1 Al", 0.0], ["Ni to 4 Al; C to 1 Al; Cl to 1 Al", 0.08], ["Ni to 2 Al; Cl to 2 Al", 0.91]], "structure_Å": "Ni1 0.00 0.00 1.51; C2 0.00 2.30 2.24; H3 0.70 3.16 2.36; H4 -0.96 2.56 2.69; H5 0.49 1.53 2.87; C6 0.02 -2.41 3.31; H7 0.58 -2.94 2.53; H8 0.11 -2.98 4.26; H9 -1.04 -2.37 3.02; N10 0.56 -1.04 3.48; C11 -0.15 -0.44 4.63; H12 0.17 0.60 4.77; H13 -1.22 -0.47 4.45; H14 0.06 -1.01 5.56; C15 2.03 -1.18 3.75; H16 2.55 -1.20 2.78; H17 2.20 -2.17 4.21; C18 2.65 -0.17 4.71; H19 2.17 -0.25 5.69; H20 3.71 -0.50 4.87; N21 2.59 1.22 4.28; C22 2.65 2.15 5.40; H23 1.84 1.95 6.10; H24 2.54 3.18 5.02; H25 3.62 2.08 5.95; C26 3.61 1.52 3.30; H27 3.55 0.82 2.45; H28 4.64 1.46 3.72; H29 3.47 2.54 2.90; Cl30 -2.40 0.02 2.29; Al(s) -0.11 -1.86 0.00; Al(s) -0.14 2.20 0.21; Al(s) -2.21 0.14 0.06; Al(s) 1.88 0.10 0.03"}, "run_times": ["a search for a fragment's poses with the learned potential PET-MAD (156 atoms): 1,815 s on 16 vCPUs (AMD EPYC).", "relaxations with a learned potential, and not DFT (156 atoms): 20 s on one shared H100.", "rev-vdW-DF2 relaxation of a slab, 6 runs (126 to 156 atoms): 69 to 759 s each on 16 vCPUs (AMD EPYC, Intel Xeon).", "rev-vdW-DF2 single point on a slab, with a search for lower electronic states, 3 runs (126 to 156 atoms): 41 to 1,222 s each on 16 vCPUs (AMD EPYC, Intel Xeon).", "r²SCAN+rVV10 single point on a slab, with a search for lower electronic states, 2 runs (126 to 156 atoms): 311 to 413 s each on 16 vCPUs (AMD EPYC, Intel Xeon).", "optB88-vdW single point on a slab, with a search for lower electronic states, 2 runs (126 to 156 atoms): 216 to 259 s each on 16 vCPUs (Intel Xeon).", "RPBE single point on a slab, with a search for lower electronic states, 2 runs (126 to 156 atoms): 73 to 196 s each on 16 vCPUs (AMD EPYC, Intel Xeon).", "rev-vdW-DF2 force constants of an adsorbate by finite differences in the DFT code, 5 runs (156 atoms): 916 to 2,206 s each on 16 vCPUs (AMD EPYC, Intel Xeon)."]}